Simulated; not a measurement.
{"formula": "GaAlCl4", "space_group": "Pnna", "property": "orbital make-up of the electronic states", "method": {"name": "r²SCAN+rVV10, with Löwdin's projections of the states", "program": "our DFT code", "known_error": "In our tests on 61 crystals, our DFT code and VASP agreed within 0.05 eV on a centre and 1 point on a share nine times in ten, but another choice of orbitals often changes a share by 10 to 60% of itself, and typically moves a centre by 0.1 eV, or by 0.3 for an early metal's d and 0.7 for a metal's p."}, "notes": ["Our DFT code projects the states on free atoms' orbitals, made orthogonal by Löwdin's method, and our own script averages over energy, so counts and shares are approximate.", "A shell's centre is the mean energy of the middle 80% of its filled states, over all its element's atoms, and its marks are the means around their 10% and 90% points. Its count includes its share of the bonds, so a formally empty shell has one too.", "Energies are from the valence-band top, and states are counted down to −17 eV. A shell may have gaps between its marks, so its centre is a mean and needn't be a level. Weight in a distant band can pull a mark far out, and the centre too.", "The shares of the highest filled and the lowest empty state are means over any states that are degenerate with them. Those within 0.3 eV can differ, since a flatter band nearby can outweigh that state.", "The rest of the states lies in shells that aren't named, such as most elements' outer s, or in no orbital, as between the atoms.", "The remaining notes are on the crystal's structure and ground state.", "The gap of a halide in r²SCAN+rVV10 is typically 25 to 35% too narrow, by our tests."], "values": {"filled_shells": {"Ga 4s": {"electrons_per_atom": 2.0, "centre_eV": -2.05, "lower_mark_eV": -4.5, "upper_mark_eV": -0.1}, "Ga 4p": {"electrons_per_atom": 0.7, "centre_eV": null, "lower_mark_eV": null, "upper_mark_eV": -1.6}, "Al 3p": {"electrons_per_atom": 1.5, "centre_eV": null, "lower_mark_eV": null, "upper_mark_eV": -2.7}, "Cl 3p": {"electrons_per_atom": 5.4, "centre_eV": -2.24, "lower_mark_eV": -4.2, "upper_mark_eV": -1.0}}, "shares_within_0.3_eV_of_the_valence_band_top_percent": {"Cl 3p": 50, "Ga 4s": 47, "Al 3p": 1, "Ga 4p": 1, "the rest": 2}, "shares_within_0.3_eV_of_the_conduction_band_bottom_percent": {"Ga 4p": 76, "Cl 3p": 5, "Al 3p": 4, "the rest": 15}, "shares_of_the_highest_filled_state_percent": {"Ga 4s": 51, "Cl 3p": 45, "Al 3p": 1, "Ga 4p": 1, "the rest": 2}, "shares_of_the_lowest_empty_state_percent": {"Ga 4p": 79, "Cl 3p": 3, "Al 3p": 2, "the rest": 16}}, "structure": {"cell": {"a": 7.114, "b": 9.401, "c": 9.388}, "sites": [["Ga", "4d", 0.1673, 0.25, 0.25], ["Al", "4c", 0.25, 0, 0.6826], ["Cl", "8e", 0.0093, 0.0443, 0.8138], ["Cl", "8e", 0.1685, 0.6786, 0.9466]], "relaxed_in": "r²SCAN+rVV10", "starting_structure": "a calculated one from the Materials Project"}, "ground_state": {"method": "r²SCAN+rVV10", "program": "our DFT code", "energy_above_hull_meV_per_atom": 30, "magnetic_order": "none"}, "notes_on_the_results": {"notes": ["Part of Ga 4p lies far down, among the s bands, which pull its lower mark down to −14.7 eV, and can pull its centre too, which comes out at −4.53 eV, so neither is given as a value.", "Part of Al 3p lies far down, among the s bands, which pull its lower mark down to −14.6 eV, and can pull its centre too, which comes out at −7.95 eV, so neither is given as a value.", "The remaining notes are on the crystal's structure and ground state.", "The crystal's relaxation began in space group P2_1/c with 24 atoms in the primitive cell, and ended within 0.03 Å of the higher symmetry of space group Pnna."]}, "run_times": {"this_property": ["Our DFT code, r²SCAN+rVV10 single point with density of states (24 atoms, 36 k-points, 288-point k-mesh for the density of states): 64 s on 16 vCPUs (AMD EPYC)."]}}